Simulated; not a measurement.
{"formula": "K5AgO2Te", "space_group": "P4/mmm", "property": "band gap under pressure", "method": {"name": "r²SCAN+rVV10, from cells of slightly less and more volume with the shape and atoms relaxed, at 0 K", "program": "dft", "known_error": "In our tests of r²SCAN on nine mostly stiff crystals without moments, the gap's dE/d ln V was on average 1.0 eV from the measured one and its dE/dP 7 meV per GPa, though a soft crystal's error per GPa can be many times that."}, "notes": ["The slopes leave out spin–orbit coupling, which can change them.", "The remaining notes are on the crystal's structure and ground state.", "r²SCAN+rVV10 puts Cu's and Ag's filled d levels too high, so such a compound's gap is typically 0.6 to 1.1 eV too narrow, and can close."], "caution": "Some of these results are doubtful; see the notes after them.", "structure": {"cell": {"a": 5.326, "c": 9.283}, "sites": [["K", "1a", 0, 0, 0], ["K", "4i", 0, 0.5, 0.257], ["Ag", "1b", 0, 0, 0.5], ["O", "2g", 0, 0, 0.2841], ["Te", "1c", 0.5, 0.5, 0]], "relaxed_in": "r²SCAN+rVV10", "starting_structure": "a calculated one from the Alexandria database"}, "values": {"gap_slope_with_pressure_meV_per_GPa": -31.9, "gap_slope_with_log_volume_eV": 0.82, "least_direct_gap_slope_with_log_volume_eV": 0.59, "hydrostatic_bulk_modulus_GPa": 25.7}, "ground_state": {"method": "r²SCAN+rVV10", "program": "dft", "energy_above_hull_meV_per_atom": 3, "band_gap_eV": 1.62, "band_gap_with_spin_orbit_eV": 1.57, "magnetic_order": "none"}, "notes_on_the_results": {"notes": ["With 2% less and more volume (steps of 0.02 in ln V), and the shape and atoms relaxed, the pressure changes by +0.54 and −0.49 GPa, which is a bulk modulus of 25.7 GPa. Each 1% of volume changes a by 0.38% and c by 0.24%.", "The r²SCAN+rVV10 gap changes by −17 meV when squeezed and by +16 meV when stretched, so dE/d ln V is 0.82 eV and dE/dP is −31.9 meV per GPa.", "The least direct gap changes by −13 meV when squeezed and by +11 meV when stretched, so its dE/d ln V is 0.59 eV and its dE/dP is −23.2 meV per GPa.", "A slope of under 1 eV in the volume is within the method's error, so even its sign is unsure."]}, "run_times": {"this_property": ["r²SCAN+rVV10 relaxation in a fixed cell, 5 runs (9 atoms, 150 k-points): from 4 s (1 step) to 7 s (4 steps) on 16 vCPUs (AMD EPYC), summing to 27 s.", "r²SCAN+rVV10 single point with band energies, 3 runs (9 atoms, 36 k-points, bands at 17 k-points): 6 s each on 4 vCPUs (AMD EPYC), summing to 18 s.", "Together these used 8.4 vCPU-minutes."]}}